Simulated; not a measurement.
{"formula": "YIr3Ga2", "space_group": "P6/mmm", "property": "phonon-limited electrical resistivity", "method": {"name": "An attempt at harmonic phonons and their coupling to the electrons by linear response in r²SCAN, without spin–orbit coupling", "program": "dft", "known_error": "In our tests, several metals that have been made had an imaginary phonon in PBEsol, and of the 48 that didn't, three had one in r²SCAN."}, "structure": {"cell": {"a": 5.535, "c": 3.852}, "sites": [["Y", "1a", 0, 0, 0], ["Ir", "3g", 0.5, 0, 0.5], ["Ga", "2c", "1/3", "2/3", 0]], "relaxed_in": "r²SCAN", "starting_structure": "a calculated one from the Alexandria database"}, "values": {"resistivity_300K_microohm_cm": null}, "ground_state": {"method": "r²SCAN", "program": "dft", "energy_above_hull_meV_per_atom": 17, "magnetic_order": "none"}, "notes_on_the_results": {"notes": ["No value is given. In r²SCAN it has an imaginary harmonic phonon, of 4.0i meV at Γ. The crystal may distort, or be held by its atoms' own motion, or the functional may be wrong. A mode this small can also come from too few k-points. In that phonon, Y has 92% of the atoms' mean square displacement. That displacement is 100% along c. Of the mean square motion between Y and its nearest neighbours (Ir and Ga), 21% is along the bonds and the rest across them. Spin–orbit coupling is left out, which may matter with Ir."]}, "run_times": {"this_property": ["r²SCAN single point, 2 runs (6 atoms): 6 s (96 k-points) and 11 s (1,053 k-points) on 4 vCPUs (AMD EPYC).", "r²SCAN relaxation, 2 runs (6 atoms, 4 steps): 12 s (490 k-points) and 18 s (1,053 k-points) on 4 vCPUs.", "r²SCAN DFPT electron–phonon coupling with its ground state, Boltzmann resistivity and Eliashberg equations, stopped early after an imaginary phonon (6 atoms, 324 k-points, 12-point q-mesh): 44 s on 16 vCPUs (AMD EPYC).", "Together these used 15 vCPU-minutes."]}}